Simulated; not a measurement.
{"formula": "Ca2GaGeP", "space_group": "P2_1/m", "property": "Seebeck coefficient against doping and temperature", "of": {"carriers": "holes"}, "method": {"name": "Boltzmann equation at a constant relaxation time, on HSE06's bands with spin–orbit coupling, as our own script fitted them to its levels and r²SCAN's", "program": "The DFT code and BoltzTraP2 26.3.1", "known_error": "In our tests on five undoped semimetals at 300 K, it had the wrong sign in two, and missed the measured coefficients by 8 to 79 μV/K, while it gave another, Fe₂VAl, a false gap of about 1 eV. In later tests with the DFT code on ScAs and WSi₂, whose bands overlap by over 1 eV, it had the right signs, and missed their small coefficients by up to 7 μV/K. In our tests on 16 doped crystals with gaps under 1 eV in r²SCAN, it missed 66 measured coefficients by 20 μV/K in the median, and nine in ten by under 70. Our checks add no k-points between the lines that a note describes, so a value can occasionally be off by several times what they show, above all where many bands cross near an edge, as in a supercell."}, "notes": ["The undoped values hang on the gap, and the coefficient above all on the assumption that electrons and holes have the same relaxation time. At 300 K they hold only for a perfect crystal, since a real one's defects can outnumber so few carriers.", "Each mass is that of one parabolic band with as many holes and the same conductivity or Seebeck coefficient. Those are of the holes alone, and count the undoped crystal's own among them.", "The values without an axis are for grains of all orientations side by side. In so low a symmetry the axes are the conductivity's principal ones, which are found anew at each doping and temperature.", "While one sign of carrier conducts, the coefficient depends on how the relaxation time changes with energy, and not on its length. The second set of values has scattering in proportion to the density of states, which in doped crystals missed measurements by more, nearly always falling short, and sometimes had the wrong sign.", "The highest power factor is sought among the dopings of 10¹⁷ to 10²¹ per cm³ that give the coefficient the carriers' own sign, and leave the Fermi level within 0.5 eV of the gap.", "Doping only moves the Fermi level in the static crystal's bands, which is crude at 10²¹ per cm³. Phonon drag and polarons are left out, and whether the crystal can be so doped or so heated isn't calculated."], "caution": "Some of these results are doubtful; see the notes after them.", "structure": {"cell": {"a": 7.187, "b": 4.098, "c": 8.721, "beta": 106.81}, "sites": [["Ca", "2e", 0.1724, 0.25, 0.3989], ["Ca", "2e", 0.229, 0.25, 0.969], ["Ga", "2e", 0.4988, 0.25, 0.7282], ["Ge", "2e", 0.6996, 0.25, 0.3042], ["P", "2e", 0.8285, 0.25, 0.8225]], "relaxed_in": "r²SCAN+rVV10", "starting_structure": "a calculated one from the Alexandria database"}, "values": {"net_doping_per_cm3": [1e+18, 1e+19, 1e+20, 1e+21], "seebeck_coefficient_microvolt_per_K": {"300 K": [360, 173, 54, null], "600 K": [180, 245, 104, null], "900 K": [91, 159, 142, null]}, "seebeck_coefficient_with_scattering_by_density_of_states_microvolt_per_K": {"300 K": [313, 130, 21, null], "600 K": [296, 198, 49, null], "900 K": [211, 194, 78, null]}, "seebeck_coefficient_by_axis_microvolt_per_K": {"best conducting": {"300 K": [360, 173, 54, null], "600 K": [226, 249, 105, null], "900 K": [129, 184, 145, null]}, "second": {"300 K": [361, 175, 56, null], "600 K": [-75, 238, 104, null], "900 K": [-121, 7, 137, null]}, "third": {"300 K": [358, 171, 52, null], "600 K": [140, 216, 96, null], "900 K": [73, 130, 124, null]}}, "conductivity_over_relaxation_time_1e18_per_ohm_m_s": {"300 K": [0.14, 1.3, 11, null], "600 K": [0.37, 1.2, 10, null], "900 K": [1.7, 2.1, 9.3, null]}, "conductivity_over_relaxation_time_by_axis_1e18_per_ohm_m_s": {"best conducting": {"300 K": [0.34, 3.3, 26, null], "600 K": [0.87, 3.1, 25, null], "900 K": [3.9, 5.0, 23, null]}, "second": {"300 K": [0.037, 0.37, 3.0, null], "600 K": [0.14, 0.35, 2.8, null], "900 K": [0.66, 0.67, 2.6, null]}, "third": {"300 K": [0.034, 0.33, 2.4, null], "600 K": [0.11, 0.31, 2.3, null], "900 K": [0.47, 0.56, 2.1, null]}}, "undoped_seebeck_coefficient_microvolt_per_K": {"300 K": 202, "600 K": 108, "900 K": 81}, "undoped_seebeck_coefficient_with_scattering_by_density_of_states_microvolt_per_K": {"300 K": 569, "600 K": 303, "900 K": 212}, "undoped_seebeck_coefficient_by_axis_microvolt_per_K": {"best conducting": {"300 K": 321, "600 K": 169, "900 K": 120}, "second": {"300 K": -282, "600 K": -181, "900 K": -134}, "third": {"300 K": null, "600 K": 63, "900 K": 63}}, "undoped_conductivity_over_relaxation_time_1e18_per_ohm_m_s": {"300 K": 0.0046, "600 K": 0.33, "900 K": 1.6}, "undoped_conductivity_over_relaxation_time_by_axis_1e18_per_ohm_m_s": {"best conducting": {"300 K": 0.01, "600 K": 0.75, "900 K": 3.8}, "second": {"300 K": 0.0021, "600 K": 0.14, "900 K": 0.67}, "third": {"300 K": 0.0014, "600 K": 0.095, "900 K": 0.46}}, "undoped_carriers_of_each_sign_per_cm3": {"300 K": 2.3e+16, "600 K": 1.9e+18, "900 K": 1.1e+19}, "fermi_level_below_the_valence_band_top_eV": {"300 K": [-0.04, 0.03, 0.19, null], "600 K": [-0.1, -0.01, 0.17, null], "900 K": [-0.07, -0.04, 0.14, null]}, "conductivity_mass_in_electron_masses": {"300 K": [0.21, 0.21, 0.27, null], "600 K": [0.23, 0.24, 0.28, null], "900 K": [0.27, 0.27, 0.31, null]}, "seebeck_mass_in_electron_masses": {"300 K": [0.35, 0.35, 0.4, null], "600 K": [0.37, 0.37, 0.41, null], "900 K": [0.39, 0.39, 0.42, null]}, "highest_power_factor_over_relaxation_time_1e10_W_per_m_K2_s": {"300 K": 4.1, "600 K": 11, "900 K": 19}, "doping_at_that_power_factor_per_cm3": {"300 K": 2e+19, "600 K": 6e+19, "900 K": 1e+20}, "seebeck_coefficient_at_that_power_factor_microvolt_per_K": {"300 K": 141, "600 K": 129, "900 K": 132}, "gap_of_these_bands_eV": 0.34}, "ground_state": {"method": "r²SCAN+rVV10", "program": "dft", "energy_above_hull_meV_per_atom": 70, "magnetic_order": "none"}, "notes_on_the_results": {"notes": ["The bands are r²SCAN's, corrected by a fit to HSE06's own levels at 39 k-points. Near the edges the fit misses a point that is left out of it by about 3 meV, on average.", "The bands have a gap of 0.34 eV, against a gap of 0.08 eV in r²SCAN with spin–orbit coupling. HSE06 was made self-consistent on a thin k-mesh, which can widen a narrow gap by about 0.05 eV.", "Within 0.3 eV of their top, the valence bands have maxima at Γ (one valley).", "The sums count the calculated bands' states within 1.2 eV of the band edges, with BoltzTraP2's limit on the Fermi function's argument (fd._FD_XMAX) set to 60. For the second set, our script finds the mean squared velocity at each energy in bins of 0.005 meV, on up to eight randomly shifted k-meshes.", "BoltzTraP2 interpolated the bands from 1,584 k-points that symmetry leaves distinct, and misses further points near the edges by about 1 meV. The crystal's lattice planes lie up to 8.3 Å apart, so each k-point near a band edge was put on a line of 12 across the zone, at right angles to those planes. As a check, the sums were repeated with lines of half as many, and with a Fourier series that is smoother from one line to the next, each time with other random shifts. That changes the given tables of Seebeck coefficients and conductivities by 4% or less, with a coefficient's size taken as at least 86 μV/K and at most 500. Any that it changes by over 5%, or doesn't give, is null, as is an axis's coefficient wherever its conductivity is. So is any mass or power factor that rests on one, or itself changes by over 10%, or whose best doping isn't settled.", "The undoped crystal's own electrons and holes change the coefficient by 10 μV/K or more up to 10¹⁹ per cm³ at 600 K and up to 10¹⁹ at 900 K, and the second set's often at heavier doping and lower temperature too. Those values hang on the gap, and on giving electrons and holes the same relaxation time.", "A Seebeck coefficient is also null where the Fermi level would lie over 0.5 eV beyond the gap, which wasn't calculated.", "The remaining notes are on the crystal's structure and ground state.", "In r²SCAN+rVV10, a gap as narrow as this crystal's is often half the real one, or less."]}, "run_times": {"this_property": ["r²SCAN single point, 2 runs (10 atoms): 7 s (36 k-points) and 16 s (168 k-points) on 4 vCPUs (AMD EPYC).", "r²SCAN single point with band energies (10 atoms, 96 k-points, bands at 155 k-points): 10 s on 16 vCPUs (AMD EPYC).", "r²SCAN single point with band energies, 3 runs (10 atoms, 96 k-points): from 14 s (bands at 21 k-points) to 14 s (bands at 15 k-points) on 4 vCPUs (AMD EPYC), summing to 42 s.", "r²SCAN+SOC single point with band energies, 8 runs (10 atoms, 72 k-points): from 17 s (bands at 8 k-points) to 59 s (bands at 129 k-points) on 16 vCPUs, summing to 5.0 min.", "Gaussian-process model of a hybrid's correction to the bands, 3 runs: 1 to 2 s each on 4 vCPUs (Intel Xeon), summing to 4 s.", "HSE06+SOC single point with band energies, 2 runs (10 atoms, 18 k-points, light settings): 53 s (bands at 18 k-points) and 65 s (bands at 13 k-points) on 16 vCPUs.", "r²SCAN+SOC single point with band energies, 8 runs (10 atoms, 72 k-points): from 81 s (bands at 122 k-points) to 2.1 min (bands at 123 k-points) on 16 vCPUs (Intel Xeon), summing to 13 min.", "BoltzTraP2, band interpolation and Boltzmann transport, 3 runs (10 atoms, 8 bands): from 37 s to 88 s (both of those: 1,584 irreducible k-points) on 4 vCPUs (AMD EPYC), summing to 3.1 min.", "BoltzTraP2, band interpolation and search for valleys (10 atoms, 8 bands, 609 irreducible k-points): 25 s on 4 vCPUs (AMD EPYC).", "Together these used 5.8 vCPU-hours."]}}